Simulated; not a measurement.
{"fragment": "Ru(CO)3", "formula": "RuC3O3", "covered_by": "O*, 20 in the cell, or 12.6 a nm²", "face": "Ru(0001)", "about": "Part of a network of reactions for the thermal atomic layer deposition of Ru on itself. The slab was cut from the crystal at rev-vdW-DF2's lattice (a = 2.711, c = 4.276 Å), and is 6.4 Å thick, with its lowest 50% of atoms held. In rev-vdW-DF2's tests of this slab with Cl, CO and an adatom, a finer k-mesh than the energies' moved an energy of adsorption by up to 0.01 eV (0.5%), a wider cell (where the site was the same) by 0.01 eV (0.6%), and more held layers by 0.07 eV (3.3%), where the percentages are of those energies' mean size.", "method": "Plane-wave PAW DFT in our DFT code. rev-vdW-DF2 made the structures and vibrations, from starts that learned potentials proposed, and r²SCAN+rVV10, optB88-vdW and RPBE are single points on those structures. optB88-vdW is close kin to rev-vdW-DF2, so their agreement shows little. RPBE has no dispersion, so it binds large fragments too weakly, to the slab and to each other. A star marks what is adsorbed. Energies are electronic, with no zero-point energy unless they say so. PET-MAD ran with D3 dispersion. The slab is Ru100, with its lowest 50 atoms held, in a cell of 1.59 nm² by 25 Å, with a dipole correction. Its k-mesh is 2×2 shifted for structures and 3×3 shifted for energies, which are extrapolated from a Gaussian smearing of 0.2 eV. Each energy had a search for lower electronic states. rev-vdW-DF2's also tested for a magnet, and the other methods have spin only where it found one. In a bond or a structure the slab's atoms are marked (s) and the layer's (l), and z is from the slab's highest atom under the layer alone. Atoms count as bonded within 1.22 times the sum of their covalent radii plus 0.1 Å, and hollows of different stacking aren't told apart. Wavenumbers are with the slab held still, so by the reduced mass the stretch of a bond to one of its atoms is too low, by up to about half where that atom is much the lighter. The layer is held still too, so the stretch of a heavy atom's bond to one of its light atoms can be several times too low. The layer's copies are spectators, and whatever the equation names is added to them. Every structure has that same count, which stay whole on the slab but are arranged anew, and its energy is taken against the layer alone, as its own search arranged it, which needn't be the lowest way. What is added can squeeze the spectators into the rest of a small cell, which can cost more than on a wide face at this coverage. Only a metal atom that is added, bare or in a complex, may bond to spectators, and not if one of its ligands is their like. Any other bond to one counts as another species, and so as another step. Whether such a layer would form, or last at a process's temperature, isn't tested here.", "the_layer_alone_in_rev-vdW-DF2": {"copies_by_their_bonds": {"O to 3 Ru": 20}}, "known_errors": ["Against 9 binding energies of H, O and small molecules on Ru, Rh and Ir, derived from measurements, the mean absolute error was 0.33 eV (29% of the mean size) in rev-vdW-DF2, 0.49 (43%) in r²SCAN+rVV10, 0.33 (29%) in optB88-vdW and 0.29 (25%) in RPBE. In rev-vdW-DF2, all of them were too strong. RPBE's error is mostly that of NH₃ and two alkanes, which it binds too weakly or not at all. In rev-vdW-DF2, 7 differences between them of over 0.2 eV (0.61 on average) were 25% off, and 100% had the right sign. So rev-vdW-DF2 missed our pass mark (0.2 eV and 25%, with differences under 50% off and 85% right in sign). Trends between faces are barely tested. No measured case had a halogen, a precursor or a large ligand, or was on Mo or a compound.", "In all 26 whole reactions that were checked against tabulated enthalpies (of metal halides, carbonyls and RuO₄), all four methods put the way from the gaseous precursor to the film too far uphill, by a mean 1.6 to 1.9 eV a molecule (47% to 57% of the mean size). Their spread doesn't show this error, and how it's shared among the steps is unknown.", "That check is of clean faces. Among spectators only two values were checked, water's binding among O on Ru and CO's barrier to burning among O on Rh (with 0.44 of a layer, against the measured 0.5), and the mean absolute error was 0.18 eV (20% of the mean size) in rev-vdW-DF2, 0.33 (37%) in r²SCAN+rVV10, 0.18 (21%) in optB88-vdW and 0.27 (30%) in RPBE. These are too few for a pass.", "A lower arrangement may exist. A fragment that is no step's reactant has seldom had such a start.", "Of 161 random states and tops on covered faces, a search twice as long from another seed found one lower by over 0.1 eV for 29 (18%), by 1.12 eV at most, and only a higher one for 25. It found one for 1 of the 2 that had none.", "In 14 random cases with no spin in the narrower cells, VASP's r²SCAN+rVV10 gave the saddles' heights over their two ends within 0.008 eV of this program's on average (1.0% of their mean size), and 0.04 eV at worst."], "search": "The learned potential PET-MAD relaxed 56 starts, and then 48 changes to the lowest. Some were set aside, as it broke up (6 starts); a spectator rose out of contact with the slab (1 start). Another learned potential relaxed the lowest again. DFT relaxed 4 of the proposed structures.", "reaction": "Ru(solid) + 3 CH4(g) + 3 H2O(g) → Ru(CO)3* + 9 H2(g)", "its_energy_eV": {"covered": {"rev-vdW-DF2": 5.42, "r²SCAN+rVV10": 5.84, "optB88-vdW": 4.89, "RPBE": 6.33, "range": "1.44 eV, 26% of their mean size (0.95 eV without RPBE)", "signs": "agree"}, "clean": {"rev-vdW-DF2": 3.63, "r²SCAN+rVV10": 4.07, "optB88-vdW": 3.43, "RPBE": 4.94}}, "rise_from_the_clean_face_eV": {"rev-vdW-DF2": 1.79, "r²SCAN+rVV10": 1.77, "optB88-vdW": 1.46, "RPBE": 1.39, "range": "0.40 eV, 25% of their mean size (0.33 eV without RPBE)", "signs": "agree"}, "in_rev-vdW-DF2": {"bonded": "Ru to 1 Ru; Ru to a spectator's O (×3)", "bonded_on_the_clean_face": "Ru to 3 Ru; C to 3 Ru; C to 1 Ru (×2)", "bonds_to_the_slab_Å": {"Ru1–Ru(s)": [2.9]}, "own_bonds_Å": {"Ru1–C2": 1.9, "C2–O3": 1.14, "Ru1–C4": 1.9, "C4–O5": 1.14, "Ru1–C6": 1.9, "C6–O7": 1.14}, "bader_charge_e": 1.17, "bader_charges_e": {"Ru1": 1.25, "C2": 1.02, "O3": -1.05, "C4": 1.03, "O5": -1.05, "C6": 1.03, "O7": -1.05}, "work_function_eV": {"the_layer_alone": 6.58, "with_it": 5.46}, "wavenumbers_cm-1": "48 50 53 79 79 88 129 132 194 425 436 439 452 457 470 554 557 598 2042 2044 2107", "to_the_nearest_spectators_Å": ["Ru1–O(l) 2.11", "Ru1–O(l) 2.12", "Ru1–O(l) 2.13"], "structure_Å": "Ru1 0.00 0.00 2.72; C2 -1.38 -0.73 3.80; O3 -2.23 -1.18 4.43; C4 0.05 1.59 3.75; O5 0.09 2.56 4.36; C6 1.34 -0.81 3.79; O7 2.14 -1.29 4.45; Ru(s) -0.01 -0.06 -0.18; O(l) 1.32 0.71 1.23; O(l) -1.30 0.76 1.23; O(l) -0.07 -1.55 1.26"}, "notes": ["Some of the clean face's values are from a cell of another width.", "Ru(CO)3* is bound differently on the clean face (Ru to 3 Ru; C to 3 Ru; C to 1 Ru (×2)), so the two faces' values are of unlike states."], "notes_on_the_results": {"doubts": ["Ru(CO)3* on the clean face has a ligand that touches its Ru only by another atom than the usual C, which is 2.60 Å away."]}, "run_times": ["a search for a fragment's layers with the learned potential PET-MAD (137 atoms): 3,325 s on 16 vCPUs (AMD EPYC).", "anneals by molecular dynamics, and relaxations with a learned potential, and not DFT (120 atoms): 138 s on one shared H100.", "relaxations with a learned potential, and not DFT, 2 runs (120 to 127 atoms): 1 to 2 s each on one shared H100.", "rev-vdW-DF2 relaxation of a slab in our DFT code, 8 runs (120 to 127 atoms): 88 to 1,436 s each on 16 vCPUs (AMD EPYC, Intel Xeon).", "rev-vdW-DF2 single point on a slab in our DFT code, with a search for lower electronic states, 4 runs (120 to 127 atoms): 51 to 2,491 s each on 16 vCPUs (AMD EPYC, Intel Xeon).", "a search for a fragment's poses with the learned potential PET-MAD (107 atoms): 914 s on 16 vCPUs (AMD EPYC).", "a search for a fragment's poses among spectators with the learned potential PET-MAD (127 atoms): 355 s on 16 vCPUs (AMD EPYC).", "r²SCAN+rVV10 single point on a slab in our DFT code, with a search for lower electronic states, 2 runs (120 to 127 atoms): 359 to 803 s each on 16 vCPUs (AMD EPYC, Intel Xeon).", "optB88-vdW single point on a slab in our DFT code, with a search for lower electronic states, 2 runs (120 to 127 atoms): 126 to 255 s each on 16 vCPUs (AMD EPYC, Intel Xeon).", "RPBE single point on a slab in our DFT code, with a search for lower electronic states, 2 runs (120 to 127 atoms): 77 to 146 s each on 16 vCPUs (AMD EPYC, Intel Xeon).", "rev-vdW-DF2 force constants of an adsorbate by finite differences in our DFT code, 2 runs (127 atoms): 1,212 to 1,758 s each on 16 vCPUs (Intel Xeon)."]}